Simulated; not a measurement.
{"formula": "BaLa2MnS5", "space_group": "I4/mcm", "property": "Bader charges", "method": {"name": "r²SCAN, with Bader's analysis of the density", "program": "our DFT code", "known_error": "In our tests on over 100 crystals, our DFT code's and VASP's mean charges of an element differed by 0.01 e in the median, and by about 0.3 e at most, in perchlorates, where our DFT code's match a calculation with all the electrons."}, "notes": ["A Bader charge is not an oxidation state: in a salt it's usually smaller, and in an alloy it also counts how the atoms share the space.", "Our own script averages the atoms' charges, and gives any maximum of the density on a bond between two like atoms of a non-metal or metalloid to those atoms.", "The remaining notes are on the crystal's structure and ground state.", "r²SCAN can choose the wrong magnetic order, or give one to a crystal that really has none."], "caution": "The crystal's structure or ground state is in some doubt; see the notes after the results.", "values": {"mean_charges_e": {"Ba": 1.54, "La": 1.91, "Mn": 1.17, "S": -1.3}, "mean_basin_volumes_Å3": {"Ba": 26.9, "La": 20.4, "Mn": 12.9, "S": 28.3}}, "structure": {"cell": {"a": 8.023, "c": 13.817}, "sites": [["Ba", "4a", 0, 0, 0.25], ["La", "8h", 0.1627, 0.6627, 0], ["Mn", "4b", 0, 0.5, 0.25], ["S", "4c", 0, 0, 0], ["S", "16l", 0.1514, 0.6514, 0.3646]], "relaxed_in": "r²SCAN", "starting_structure": "a measured one from the Crystallography Open Database"}, "ground_state": {"method": "r²SCAN", "program": "our DFT code", "energy_above_hull_meV_per_atom": 0, "magnetic_order": "antiferromagnetic"}, "notes_on_the_results": {"notes": ["The remaining notes are on the crystal's structure and ground state.", "Without a U, the gap in r²SCAN of a compound with moments on an open d shell can be several times too narrow."]}, "run_times": {"this_property": ["Our DFT code, r²SCAN single point with Bader charges (18 atoms, 5×5×5 k-mesh, spin-polarised): 84 s on 16 vCPUs (Intel Xeon)."]}}